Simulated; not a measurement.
{"material": "amorphous Zr₀.₈Y₀.₂O₁.₉ on Ge", "family": "amorphous insulators on silicon, germanium and other cubic channels", "design": {"channel": "Ge", "host": "Zr", "guest": "Y", "share": 0.2, "nitrogen": 0}, "what": "one periodic stack of amorphous Zr₀.₈Y₀.₂O₁.₉ and Ge(001), with two interfaces", "formula": "Y8Zr32Ge88O92", "method": "A stack is periodic, with two abrupt interfaces on Ge(001), and has no native oxide, interlayer, hydrogen or fixed charge. The insulator has just enough extra anions to take the electrons of the faces' cut bonds. The insulator was melted and quenched between the faces by the learned potential PET-MAD, with every mass set to 25 u, under restraints that keep the channel whole, its back bonds free of anions, the anions apart and the film unpolarised. Then r²SCAN relaxed it for up to about eight steps at one k-point, with the channel's inner planes held, and lined up the two sides by the potentials at their atoms. The insulator's edges are medians over 6 cells of the glass alone, which PET-MAD quenched and r²SCAN relaxed. They are from PBE0 with 1/ε∞ of exact exchange, in one snapshot of PET-MAD's zero-point and 300 K vibrations. The channel's edges are HSE06's at r²SCAN's lattice, with the valence edge raised as spin–orbit coupling raises r²SCAN's. The code is our DFT code, but for the channel's lattice and spin–orbit shift and the glass's ε∞, which are VASP's.", "check_against_measurements": {"summary": "This method failed its check, against internal photoemission from one group on 12 channels and photoemission from seven groups on silicon. Between channels, a change in the insulator's conduction edge over the channel's valence edge was 0.68 eV off (root mean square), where 0.5 was allowed and predicting no change gives 0.70. A change of insulator was 0.69 eV off for electrons, against 0.64, and 0.87 for holes, against 0.92. Without silica, both were about twice as far off as predicting no change. Against internal photoemission, the conduction edges of insulators other than silica lay 0.5 eV too low on silicon, on average, and 0.5 eV too high on germanium. Barriers for holes were 0.7 eV too high on average, and Al₂O₃'s and HfO₂'s on silicon 0.9 to 2.3 eV too high. Nine of the alloy channels weren't compared, SiGe among them. The channel's gap, which the barrier for electrons subtracts, is unchecked, as are the density, the permittivity and the bonds.", "properties": {}}, "caveats": ["The potential feels no long-range field, and it sets where the ions near the interface end up, and so the interface's dipole. Melting eight pairs again in r²SCAN moved their mean barriers by up to 0.7 eV, and the standard errors leave that out.", "A stack has a gap if r²SCAN gives it over 0.3 eV at its one k-point. The others are averaged in, and the mean is unsound if they are the majority.", "By our own rule, a cell is partly crystallised if its cations' strongest Bragg peak is over half a perfect crystal's. Glassy ones have 0.15 to 0.4 of it, and some lie between.", "The hybrid's gaps of these glasses can miss those of real films by about 2 eV either way. Silica's is 9.9 eV against a measured 8.9 (Afanas'ev and Stesmans, 2000)."], "this_stack": {"electron_barrier_ev": 2.01, "hole_barrier_ev": 2.966, "r2scan_gap_at_one_k_point_ev": 0.749}, "mean_of_all_stacks": {"electron_barrier_ev": 2.213, "hole_barrier_ev": 2.762, "percent_with_a_gap": 100.0}, "partly_crystallised": false, "strongest_bragg_peak_of_the_cations": 0.27, "mean_atom_of_the_channel_faces": {"bonds_to_insulator_anions": 2.188, "bonds_to_insulator_cations": 0.062, "bonds_along_the_face": 0.0, "share_with_under_four_bonds": 0.0}, "largest_force_left_ev_angstrom": 0.2, "quench_ps": 13.8, "structure_from_learned_potential": {"lattice_angstrom": [[11.361, 0.0, 0.0], [0.0, 11.361, 0.0], [0.0, 0.0, 30.304]], "sites_fractional": [["Ge", 0.0125, 0.0016, 0.4805], ["Ge", 0.2241, 0.2238, 0.4666], ["Ge", 0.0073, 0.5296, 0.4676], ["Ge", 0.2177, 0.745, 0.4588], ["Ge", 0.5054, 0.0191, 0.4723], ["Ge", 0.7226, 0.2309, 0.4748], ["Ge", 0.5112, 0.5193, 0.4696], ["Ge", 0.7285, 0.7165, 0.4754], ["Ge", 0.116, 0.3776, 0.4247], ["Ge", 0.3729, 0.123, 0.4206], ["Ge", 0.1059, 0.8848, 0.4184], ["Ge", 0.3705, 0.6269, 0.4219], ["Ge", 0.6216, 0.373, 0.4246], ["Ge", 0.8745, 0.1226, 0.431], ["Ge", 0.6207, 0.8692, 0.4297], ["Ge", 0.8615, 0.6223, 0.4203], ["Ge", 0.9949, 0.2466, 0.3783], ["Ge", 0.247, 0.9993, 0.3746], ["Ge", 0.9901, 0.7475, 0.3745], ["Ge", 0.2487, 0.4953, 0.3763], ["Ge", 0.4976, 0.2513, 0.3757], ["Ge", 0.7498, 0.996, 0.3806], ["Ge", 0.5004, 0.7518, 0.377], ["Ge", 0.7445, 0.4934, 0.375], ["Ge", 0.125, 0.125, 0.328], ["Ge", 0.375, 0.375, 0.328], ["Ge", 0.125, 0.625, 0.328], ["Ge", 0.375, 0.875, 0.328], ["Ge", 0.625, 0.125, 0.328], ["Ge", 0.875, 0.375, 0.328], ["Ge", 0.625, 0.625, 0.328], ["Ge", 0.875, 0.875, 0.328], ["Ge", 0.0, 0.0, 0.2812], ["Ge", 0.25, 0.25, 0.2812], ["Ge", 0.0, 0.5, 0.2812], ["Ge", 0.25, 0.75, 0.2812], ["Ge", 0.5, 0.0, 0.2812], ["Ge", 0.75, 0.25, 0.2812], ["Ge", 0.5, 0.5, 0.2812], ["Ge", 0.75, 0.75, 0.2812], ["Ge", 0.125, 0.375, 0.2343], ["Ge", 0.375, 0.125, 0.2343], ["Ge", 0.125, 0.875, 0.2343], ["Ge", 0.375, 0.625, 0.2343], ["Ge", 0.625, 0.375, 0.2343], ["Ge", 0.875, 0.125, 0.2343], ["Ge", 0.625, 0.875, 0.2343], ["Ge", 0.875, 0.625, 0.2343], ["Ge", 0.0, 0.25, 0.1874], ["Ge", 0.25, 0.0, 0.1874], ["Ge", 0.0, 0.75, 0.1874], ["Ge", 0.25, 0.5, 0.1874], ["Ge", 0.5, 0.25, 0.1874], ["Ge", 0.75, 0.0, 0.1874], ["Ge", 0.5, 0.75, 0.1874], ["Ge", 0.75, 0.5, 0.1874], ["Ge", 0.125, 0.125, 0.1406], ["Ge", 0.375, 0.375, 0.1406], ["Ge", 0.125, 0.625, 0.1406], ["Ge", 0.375, 0.875, 0.1406], ["Ge", 0.625, 0.125, 0.1406], ["Ge", 0.875, 0.375, 0.1406], ["Ge", 0.625, 0.625, 0.1406], ["Ge", 0.875, 0.875, 0.1406], ["Ge", 0.9922, 0.0109, 0.095], ["Ge", 0.2504, 0.2524, 0.0945], ["Ge", 0.9991, 0.5046, 0.0902], ["Ge", 0.2571, 0.7476, 0.0935], ["Ge", 0.5041, 0.9998, 0.0888], ["Ge", 0.7524, 0.2503, 0.0907], ["Ge", 0.5047, 0.4974, 0.0934], ["Ge", 0.7584, 0.7469, 0.0909], ["Ge", 0.1378, 0.3843, 0.0468], ["Ge", 0.3788, 0.1408, 0.0453], ["Ge", 0.1346, 0.8923, 0.0554], ["Ge", 0.3839, 0.6217, 0.0461], ["Ge", 0.6439, 0.3947, 0.0431], ["Ge", 0.8665, 0.1176, 0.0416], ["Ge", 0.6424, 0.8731, 0.0411], ["Ge", 0.8791, 0.6275, 0.0371], ["Ge", 0.0201, 0.2445, 0.0044], ["Ge", 0.2291, 0.0286, 0.0034], ["Ge", 0.0184, 0.7881, 0.003], ["Ge", 0.2686, 0.496, 0.9921], ["Ge", 0.4929, 0.2863, 0.0001], ["Ge", 0.7778, 0.9453, 0.9782], ["Ge", 0.5385, 0.7162, 0.9983], ["Ge", 0.7517, 0.5075, 0.9736], ["O", 0.8283, 0.7497, 0.6123], ["O", 0.854, 0.1893, 0.8793], ["O", 0.2835, 0.2586, 0.5199], ["O", 0.6091, 0.6878, 0.7971], ["Zr", 0.6242, 0.7554, 0.8983], ["O", 0.9235, 0.1416, 0.7928], ["O", 0.5592, 0.8973, 0.875], ["O", 0.2292, 0.5588, 0.5432], ["O", 0.3415, 0.6729, 0.7917], ["O", 0.1708, 0.46, 0.9445], ["O", 0.9394, 0.9055, 0.9703], ["Zr", 0.8725, 0.2935, 0.8223], ["Zr", 0.5372, 0.5621, 0.5776], ["O", 0.349, 0.0181, 0.857], ["Zr", 0.0631, 0.1539, 0.745], ["O", 0.459, 0.1461, 0.6879], ["Y", 0.2423, 0.4087, 0.742], ["Zr", 0.9704, 0.8721, 0.5976], ["O", 0.0345, 0.0516, 0.6208], ["Zr", 0.2929, 0.7798, 0.9357], ["O", 0.6976, 0.4801, 0.5856], ["Zr", 0.6934, 0.2251, 0.9086], ["O", 0.7745, 0.0733, 0.9437], ["O", 0.491, 0.4192, 0.8567], ["Zr", 0.1692, 0.6576, 0.8287], ["O", 0.3866, 0.3903, 0.9727], ["O", 0.7501, 0.8223, 0.9409], ["O", 0.1024, 0.6519, 0.4783], ["O", 0.8098, 0.7327, 0.5228], ["O", 0.1401, 0.0999, 0.4913], ["O", 0.4981, 0.6327, 0.8825], ["O", 0.6128, 0.617, 0.4985], ["O", 0.1267, 0.5419, 0.7806], ["O", 0.2883, 0.967, 0.9529], ["O", 0.2076, 0.2296, 0.7063], ["O", 0.7233, 0.2416, 0.7694], ["O", 0.543, 0.2332, 0.6086], ["Zr", 0.4306, 0.7702, 0.643], ["Zr", 0.8757, 0.1167, 0.6445], ["O", 0.1799, 0.0958, 0.7952], ["O", 0.1206, 0.994, 0.7177], ["Zr", 0.0433, 0.3792, 0.6419], ["O", 0.1296, 0.496, 0.6905], ["O", 0.5168, 0.1451, 0.7831], ["Y", 0.3527, 0.1201, 0.748], ["O", 0.6336, 0.6175, 0.9633], ["O", 0.7222, 0.7601, 0.7197], ["O", 0.9914, 0.9482, 0.5345], ["O", 0.9498, 0.4865, 0.5175], ["Zr", 0.176, 0.9593, 0.8446], ["Zr", 0.9785, 0.5394, 0.7444], ["O", 0.5568, 0.6343, 0.6426], ["O", 0.9047, 0.2836, 0.6152], ["O", 0.2705, 0.683, 0.6327], ["O", 0.9074, 0.1596, 0.7091], ["O", 0.7135, 0.3752, 0.9428], ["Zr", 0.1026, 0.6565, 0.654], ["Zr", 0.3212, 0.8001, 0.7436], ["Y", 0.2701, 0.0463, 0.549], ["Zr", 0.0183, 0.4557, 0.9142], ["Y", 0.3774, 0.1321, 0.9117], ["Zr", 0.0284, 0.8243, 0.7329], ["O", 0.0216, 0.9212, 0.8779], ["O", 0.1488, 0.8314, 0.7931], ["O", 0.9774, 0.2986, 0.9513], ["Y", 0.3693, 0.2789, 0.6459], ["O", 0.0626, 0.7211, 0.5842], ["O", 0.7045, 0.0251, 0.6967], ["O", 0.3337, 0.8968, 0.6817], ["O", 0.2868, 0.1128, 0.6175], ["O", 0.2025, 0.3525, 0.6098], ["Y", 0.9801, 0.0872, 0.918], ["O", 0.1239, 0.7538, 0.9602], ["O", 0.9301, 0.6984, 0.7793], ["O", 0.9624, 0.6737, 0.6987], ["O", 0.7148, 0.2461, 0.6659], ["O", 0.0689, 0.8398, 0.6571], ["Y", 0.8683, 0.592, 0.5681], ["Zr", 0.7781, 0.3433, 0.7162], ["Zr", 0.5564, 0.3021, 0.8113], ["O", 0.4248, 0.4455, 0.6023], ["O", 0.3284, 0.2884, 0.7932], ["O", 0.8615, 0.4336, 0.7774], ["Zr", 0.7631, 0.778, 0.7857], ["O", 0.244, 0.7956, 0.8737], ["Zr", 0.5141, 0.0001, 0.8249], ["O", 0.3999, 0.4259, 0.6962], ["O", 0.0001, 0.5277, 0.6185], ["O", 0.5262, 0.4576, 0.7723], ["O", 0.6871, 0.4825, 0.701], ["Zr", 0.7103, 0.2911, 0.5924], ["O", 0.7063, 0.3271, 0.8483], ["O", 0.0906, 0.3081, 0.7784], ["O", 0.7432, 0.2815, 0.5287], ["O", 0.5317, 0.2032, 0.9521], ["O", 0.3282, 0.6057, 0.9482], ["O", 0.0262, 0.3541, 0.8596], ["O", 0.4334, 0.7143, 0.5758], ["O", 0.6803, 0.9502, 0.7949], ["Zr", 0.527, 0.5408, 0.7059], ["O", 0.0452, 0.6181, 0.8755], ["Zr", 0.5913, 0.0912, 0.6497], ["O", 0.8625, 0.9367, 0.649], ["Zr", 0.7772, 0.0615, 0.7563], ["O", 0.8754, 0.5541, 0.9366], ["O", 0.4764, 0.7943, 0.9523], ["Zr", 0.7292, 0.8273, 0.6608], ["O", 0.3018, 0.2977, 0.8876], ["O", 0.178, 0.7261, 0.7178], ["O", 0.4574, 0.4664, 0.5211], ["O", 0.4341, 0.0058, 0.5224], ["O", 0.1155, 0.1244, 0.9796], ["Y", 0.925, 0.762, 0.9019], ["Zr", 0.2419, 0.7266, 0.5641], ["O", 0.7363, 0.1047, 0.6031], ["Zr", 0.1939, 0.9885, 0.6511], ["O", 0.9372, 0.3986, 0.6983], ["Zr", 0.1852, 0.2563, 0.8354], ["O", 0.2788, 0.5346, 0.8546], ["O", 0.5497, 0.1584, 0.8674], ["O", 0.2293, 0.8978, 0.5931], ["O", 0.143, 0.1212, 0.8785], ["O", 0.8877, 0.9199, 0.7562], ["O", 0.5691, 0.8998, 0.6395], ["O", 0.4422, 0.7033, 0.7094], ["Zr", 0.4816, 0.5877, 0.8187], ["O", 0.2591, 0.8209, 0.5077], ["Zr", 0.37, 0.4634, 0.902], ["O", 0.774, 0.7503, 0.8573], ["Zr", 0.2982, 0.4114, 0.5562], ["O", 0.6228, 0.1155, 0.4853], ["O", 0.3973, 0.9404, 0.7757]]}, "structure_after_r2scan": {"lattice_angstrom": [[11.361, 0.0, 0.0], [0.0, 11.361, 0.0], [0.0, 0.0, 30.304]], "sites_fractional": [["Ge", 0.0118, 0.9991, 0.4786], ["Ge", 0.2264, 0.2161, 0.4675], ["Ge", 0.0166, 0.531, 0.4675], ["Ge", 0.2184, 0.7515, 0.4585], ["Ge", 0.5065, 0.0172, 0.4707], ["Ge", 0.7205, 0.2324, 0.4743], ["Ge", 0.5101, 0.5178, 0.469], ["Ge", 0.7305, 0.7159, 0.4775], ["Ge", 0.1219, 0.3755, 0.426], ["Ge", 0.3734, 0.1209, 0.42], ["Ge", 0.1052, 0.8851, 0.4168], ["Ge", 0.3711, 0.6298, 0.4229], ["Ge", 0.6221, 0.3741, 0.4241], ["Ge", 0.8742, 0.1251, 0.4317], ["Ge", 0.6231, 0.8677, 0.4303], ["Ge", 0.8664, 0.6227, 0.4217], ["Ge", 0.9966, 0.2477, 0.3784], ["Ge", 0.247, 0.9994, 0.3734], ["Ge", 0.9903, 0.7467, 0.3735], ["Ge", 0.2505, 0.4962, 0.3765], ["Ge", 0.4979, 0.2513, 0.3751], ["Ge", 0.7509, 0.9968, 0.3804], ["Ge", 0.5019, 0.7518, 0.3767], ["Ge", 0.7469, 0.4959, 0.3749], ["Ge", 0.125, 0.125, 0.328], ["Ge", 0.375, 0.375, 0.328], ["Ge", 0.125, 0.625, 0.328], ["Ge", 0.375, 0.875, 0.328], ["Ge", 0.625, 0.125, 0.328], ["Ge", 0.875, 0.375, 0.328], ["Ge", 0.625, 0.625, 0.328], ["Ge", 0.875, 0.875, 0.328], ["Ge", 0.0, 0.0, 0.2812], ["Ge", 0.25, 0.25, 0.2812], ["Ge", 0.0, 0.5, 0.2812], ["Ge", 0.25, 0.75, 0.2812], ["Ge", 0.5, 0.0, 0.2812], ["Ge", 0.75, 0.25, 0.2812], ["Ge", 0.5, 0.5, 0.2812], ["Ge", 0.75, 0.75, 0.2812], ["Ge", 0.125, 0.375, 0.2343], ["Ge", 0.375, 0.125, 0.2343], ["Ge", 0.125, 0.875, 0.2343], ["Ge", 0.375, 0.625, 0.2343], ["Ge", 0.625, 0.375, 0.2343], ["Ge", 0.875, 0.125, 0.2343], ["Ge", 0.625, 0.875, 0.2343], ["Ge", 0.875, 0.625, 0.2343], ["Ge", 0.0, 0.25, 0.1874], ["Ge", 0.25, 0.0, 0.1874], ["Ge", 0.0, 0.75, 0.1874], ["Ge", 0.25, 0.5, 0.1874], ["Ge", 0.5, 0.25, 0.1874], ["Ge", 0.75, 0.0, 0.1874], ["Ge", 0.5, 0.75, 0.1874], ["Ge", 0.75, 0.5, 0.1874], ["Ge", 0.125, 0.125, 0.1406], ["Ge", 0.375, 0.375, 0.1406], ["Ge", 0.125, 0.625, 0.1406], ["Ge", 0.375, 0.875, 0.1406], ["Ge", 0.625, 0.125, 0.1406], ["Ge", 0.875, 0.375, 0.1406], ["Ge", 0.625, 0.625, 0.1406], ["Ge", 0.875, 0.875, 0.1406], ["Ge", 0.9942, 0.0075, 0.0952], ["Ge", 0.2512, 0.25, 0.0941], ["Ge", 0.9987, 0.5024, 0.0903], ["Ge", 0.2579, 0.7459, 0.0939], ["Ge", 0.5034, 0.9966, 0.0894], ["Ge", 0.7521, 0.2475, 0.0908], ["Ge", 0.5057, 0.494, 0.0934], ["Ge", 0.7585, 0.744, 0.091], ["Ge", 0.1299, 0.3742, 0.0459], ["Ge", 0.3728, 0.1295, 0.0442], ["Ge", 0.131, 0.8838, 0.0547], ["Ge", 0.3773, 0.6125, 0.046], ["Ge", 0.6392, 0.3859, 0.0417], ["Ge", 0.8609, 0.1065, 0.0424], ["Ge", 0.6352, 0.8636, 0.0414], ["Ge", 0.8747, 0.6204, 0.0362], ["Ge", 0.0126, 0.2289, 0.0052], ["Ge", 0.2219, 0.0169, 0.0016], ["Ge", 0.0129, 0.779, 0.0031], ["Ge", 0.2626, 0.485, 0.9924], ["Ge", 0.4883, 0.2728, 0.0005], ["Ge", 0.7723, 0.939, 0.981], ["Ge", 0.5311, 0.7049, 0.9993], ["Ge", 0.7423, 0.5009, 0.974], ["O", 0.8281, 0.7115, 0.6161], ["O", 0.8496, 0.1723, 0.8788], ["O", 0.2852, 0.2451, 0.521], ["O", 0.5813, 0.6427, 0.7811], ["Zr", 0.6055, 0.7692, 0.9009], ["O", 0.9014, 0.1149, 0.7907], ["O", 0.5334, 0.9166, 0.8821], ["O", 0.2145, 0.5315, 0.5406], ["O", 0.3328, 0.6279, 0.7808], ["O", 0.1639, 0.4374, 0.9425], ["O", 0.9326, 0.8965, 0.9723], ["Zr", 0.8727, 0.2715, 0.8208], ["Zr", 0.5293, 0.5586, 0.5746], ["O", 0.3292, 0.0092, 0.8521], ["Zr", 0.0431, 0.1315, 0.7433], ["O", 0.4402, 0.1346, 0.6889], ["Y", 0.2226, 0.3955, 0.7443], ["Zr", 0.9433, 0.8541, 0.5925], ["O", 0.0089, 0.0249, 0.6198], ["Zr", 0.2824, 0.7589, 0.9348], ["O", 0.6849, 0.4702, 0.5852], ["Zr", 0.6921, 0.2164, 0.9094], ["O", 0.7654, 0.0627, 0.9443], ["O", 0.4806, 0.4035, 0.8637], ["Zr", 0.1569, 0.6357, 0.8289], ["O", 0.3797, 0.3762, 0.974], ["O", 0.7433, 0.8193, 0.9411], ["O", 0.1074, 0.6568, 0.4822], ["O", 0.8051, 0.7321, 0.5272], ["O", 0.1424, 0.0906, 0.4906], ["O", 0.4923, 0.655, 0.8747], ["O", 0.6137, 0.6129, 0.4989], ["O", 0.1023, 0.5241, 0.7817], ["O", 0.2801, 0.9502, 0.9516], ["O", 0.1853, 0.215, 0.7087], ["O", 0.7004, 0.2186, 0.7685], ["O", 0.5164, 0.2241, 0.6084], ["Zr", 0.4037, 0.7704, 0.6333], ["Zr", 0.8501, 0.0959, 0.6418], ["O", 0.1588, 0.0692, 0.7933], ["O", 0.0997, 0.9729, 0.7158], ["Zr", 0.0288, 0.3595, 0.642], ["O", 0.1055, 0.4745, 0.692], ["O", 0.4932, 0.125, 0.7848], ["Y", 0.3315, 0.0991, 0.747], ["O", 0.6243, 0.6113, 0.963], ["O", 0.699, 0.7501, 0.7129], ["O", 0.99, 0.9366, 0.5313], ["O", 0.9455, 0.483, 0.5142], ["Zr", 0.1569, 0.9349, 0.8437], ["Zr", 0.9568, 0.5185, 0.7427], ["O", 0.5684, 0.6725, 0.6267], ["O", 0.8927, 0.2616, 0.6154], ["O", 0.2462, 0.6606, 0.6283], ["O", 0.8914, 0.1431, 0.7066], ["O", 0.7115, 0.3671, 0.9428], ["Zr", 0.0819, 0.6414, 0.6507], ["Zr", 0.3145, 0.7719, 0.7368], ["Y", 0.2697, 0.0213, 0.5476], ["Zr", 0.0056, 0.436, 0.9158], ["Y", 0.392, 0.0934, 0.9116], ["Zr", 0.0112, 0.8033, 0.7329], ["O", 0.0044, 0.8924, 0.8782], ["O", 0.1226, 0.8017, 0.794], ["O", 0.9641, 0.2882, 0.9537], ["Y", 0.3555, 0.2745, 0.6492], ["O", 0.0462, 0.7055, 0.5805], ["O", 0.6957, 0.0229, 0.6918], ["O", 0.3143, 0.8842, 0.6813], ["O", 0.2627, 0.0968, 0.6178], ["O", 0.1946, 0.3413, 0.6114], ["Y", 0.966, 0.0609, 0.919], ["O", 0.12, 0.7388, 0.9615], ["O", 0.893, 0.6726, 0.7773], ["O", 0.9493, 0.6565, 0.6992], ["O", 0.6939, 0.2429, 0.664], ["O", 0.0422, 0.8222, 0.6528], ["Y", 0.856, 0.5694, 0.5667], ["Zr", 0.7508, 0.3305, 0.7161], ["Zr", 0.5555, 0.2765, 0.8151], ["O", 0.4215, 0.4438, 0.6033], ["O", 0.3003, 0.266, 0.7931], ["O", 0.8419, 0.41, 0.7762], ["Zr", 0.7316, 0.7507, 0.7785], ["O", 0.2354, 0.7775, 0.8721], ["Zr", 0.495, 0.9775, 0.8206], ["O", 0.3822, 0.4181, 0.703], ["O", 0.9912, 0.506, 0.6155], ["O", 0.5115, 0.4236, 0.7789], ["O", 0.6548, 0.4712, 0.7017], ["Zr", 0.6873, 0.2826, 0.5922], ["O", 0.7055, 0.3143, 0.8485], ["O", 0.0589, 0.2815, 0.7822], ["O", 0.7334, 0.2819, 0.5287], ["O", 0.529, 0.1943, 0.9518], ["O", 0.3195, 0.5849, 0.9461], ["O", 0.0184, 0.3362, 0.8618], ["O", 0.4043, 0.6953, 0.5698], ["O", 0.6544, 0.9247, 0.7901], ["Zr", 0.5089, 0.5337, 0.7223], ["O", 0.0343, 0.6007, 0.8744], ["Zr", 0.569, 0.079, 0.6474], ["O", 0.8067, 0.9218, 0.6272], ["Zr", 0.7591, 0.0403, 0.753], ["O", 0.8658, 0.5468, 0.9361], ["O", 0.4632, 0.7822, 0.954], ["Zr", 0.6959, 0.7895, 0.6499], ["O", 0.2886, 0.2585, 0.8897], ["O", 0.1634, 0.7125, 0.7143], ["O", 0.4508, 0.4616, 0.5192], ["O", 0.4366, 0.9991, 0.5211], ["O", 0.1057, 0.1105, 0.9786], ["Y", 0.8985, 0.737, 0.8978], ["Zr", 0.2174, 0.7022, 0.5583], ["O", 0.7091, 0.1044, 0.6001], ["Zr", 0.1736, 0.9683, 0.6485], ["O", 0.9044, 0.3908, 0.6945], ["Zr", 0.1691, 0.2247, 0.8357], ["O", 0.2802, 0.5216, 0.8545], ["O", 0.5491, 0.1488, 0.8673], ["O", 0.2468, 0.8721, 0.5957], ["O", 0.1154, 0.0922, 0.8761], ["O", 0.866, 0.8972, 0.7517], ["O", 0.5384, 0.9014, 0.6356], ["O", 0.4286, 0.6864, 0.697], ["Zr", 0.459, 0.5591, 0.8235], ["O", 0.2481, 0.8255, 0.5094], ["Zr", 0.3436, 0.4212, 0.9045], ["O", 0.739, 0.742, 0.855], ["Zr", 0.2964, 0.3958, 0.5577], ["O", 0.6212, 0.1161, 0.483], ["O", 0.3815, 0.9116, 0.7734]]}, "definitions": "The barrier for holes is the channel's valence edge less the insulator's, and that for electrons is the insulator's conduction edge less the channel's. By our own rule, the glass's valence edge passes over one filled level for every 20 anions, which in oxides usually puts it 0.2 to 0.7 eV under the highest, and with nitrogen can put it further. Its conduction edge passes over up to as many empty levels that are spread over fewer than ten atoms.", "run_times": ["r²SCAN and HSE06 on the channel's crystal in our DFT code (8 atoms): 44 s on 16 vCPUs (Intel Xeon).", "melt, quench and vibrations of the glass with PET-MAD, 6 runs (87 atoms): 726 to 2,023 s each on 4 vCPUs (AMD EPYC, Intel Xeon).", "r²SCAN relaxation of the glass in our DFT code, 6 runs (87 atoms): 100 to 357 s each on 16 vCPUs (AMD EPYC, Intel Xeon).", "levels of the glass in our DFT code, once with HSE06 and twice with dielectric-dependent PBE0, 6 runs (87 atoms): 132 to 382 s each on 16 vCPUs (AMD EPYC).", "melt and quench of the insulator on the channel with PET-MAD, 10 runs (220 atoms): 505 to 1,311 s each on 16 vCPUs (AMD EPYC, Intel Xeon).", "r²SCAN relaxation of the stack in our DFT code, 10 runs (220 atoms): 168 to 825 s each on 16 vCPUs (AMD EPYC, Intel Xeon)."]}